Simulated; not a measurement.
{"formula": "Be2TeS", "space_group": "I-42d", "property": "point defect", "of": {"defect": "V on Be's site"}, "method": {"name": "r²SCAN supercell at one k-point, searched from several starting structures in PBEsol, corrected for its size, and set against HSE06's band edges", "program": "VASP 6.6.1, with our DFT code for the band edges and the permittivity, and pydefect 0.10.1 for the correction", "known_error": "Twenty-nine levels of Ti to Cu, nearly all in tetrahedral semiconductors, were 0.2 eV from measured ones on average, but both in gaps of over 3.5 eV were 0.8 too high; formation energies were 0.5 eV off for Schottky and Frenkel pairs, nearly all in halides, and a like calculation of neutral oxygen vacancies was 0.8 eV off."}, "notes": ["Charges from +3 to −3 were calculated, in a supercell of 48 atoms whose images lie 9.8 Å apart. There, at one mean-value k-point, away from Γ, VASP relaxed 41 defect structures with PBEsol, and then, with r²SCAN, the best at each charge that the defect held. A relaxation stops, often at its first step in the second functional, once it is predicted to gain under 4 meV more in the first or 8 meV in the second, and that gain is counted. One that runs out of steps may have up to 50 meV left. The size correction (after Kumagai and Oba) uses a static permittivity of 8.0 to 8.1 by axis.", "The remaining notes are on the crystal's structure and ground state.", "The gap in r²SCAN is typically 20 to 30% too narrow, by our tests.", "With spin–orbit coupling a gap in r²SCAN is usually too narrow, so it needn't be nearer the real one than the gap without."], "caution": "Some of these results are doubtful; see the notes after them.", "values": {"host_band_gap_eV": 2.99, "stable_charges": [1, 0, -1], "further_charges_may_be_stable": true, "transition_levels": [{"charges": "+1/0", "above_valence_band_eV": 1.14, "below_conduction_band_eV": 1.85}, {"charges": "0/-1", "above_valence_band_eV": 2.92, "below_conduction_band_eV": 0.07}], "formation_energy_with_fermi_level_at_valence_band_top_eV": {"+2": 0.6, "+1": 0.17, "0": 1.3, "-1": 4.23, "-2": 7.86}, "formation_energy_with_fermi_level_in_mid_gap_eV": 1.3, "growth_for_these_energies": {"favours_the_defect": "most", "chemical_potentials_from_elements_at_0_K_eV": {"V": -0.48, "Be": -0.14}, "in_equilibrium_with": ["the phases into which the crystal would decompose, in its place", "solid BeTe from the Materials Project", "solid VTe from the Materials Project"]}, "unpaired_electrons": {"+1": 2, "0": 3, "-1": 4}, "capture_of_a_carrier": {"charge_before": 1, "captures": "electron", "zero_phonon_line_eV": 1.85, "relaxation_energy_eV": 0.29, "mean_phonon_energy_meV": 40, "huang_rhys_factor": 7.3, "classical_barrier_to_nonradiative_capture_eV": 2.13, "emission_peak_if_radiative_eV": 1.57, "emission_width_at_300_K_eV": 0.31}}, "structure": {"cell": {"a": 5.266, "c": 10.492}, "sites": [["Be", "8d", 0.2965, 0.25, 0.125], ["Te", "4a", 0, 0, 0], ["S", "4b", 0, 0, 0.5]], "relaxed_in": "r²SCAN", "starting_structure": "a calculated one from the Alexandria database"}, "ground_state": {"method": "r²SCAN", "program": "our DFT code", "energy_above_hull_meV_per_atom": 72, "magnetic_order": "none"}, "notes_on_the_results": {"notes": ["Aligned by the mean electrostatic potential, HSE06's valence-band top lies 0.35 eV below r²SCAN's, and its conduction-band bottom 0.02 eV above r²SCAN's, whose gap is 2.62 eV with the supercell's settings. These values leave out spin–orbit coupling, which narrows the ground state's gap by 0.12 eV. Unless it is said below, a deep level stays put while those edges move, so its depth changes by that edge's shift.", "At a charge of +1, with two unpaired electrons and 87% of the atoms' spin on one V, it has 2 S at 2.33 Å and 2 Te at 2.62 Å, where Be had 2 S at 2.15 Å and 2 Te at 2.43 Å. At a charge of 0, with three unpaired electrons and 92% of the atoms' spin on one V, it has 2 S at 2.36 Å and 2 Te at 2.71 Å, where Be had 2 S at 2.15 Å and 2 Te at 2.43 Å, and lies 0.4 Å off the site. At a charge of −1, with four unpaired electrons and 90% of the atoms' spin on one V, it has 2 S at 2.38 Å and 2 Te at 2.69 to 2.78 Å, where Be had 2 S at 2.15 Å and 2 Te at 2.43 Å, and lies 0.4 Å off the site.", "These energies put the crystal 72 meV per atom above its competing phases of other formulas, so it is taken as level with them, which narrows the chemical potentials' range or fixes them.", "At a charge of +1 the defect can capture an electron from the conduction-band bottom, which frees 1.85 eV. The atoms then move, by 3.4 amu^½ Å in mass-weighted distance, and give 0.29 eV to phonons, so the emission peaks at 1.57 eV. Of that relaxation, 0.08 eV is the correction for the cell's size, mostly for the ions' polarisation beyond it. The motion and its forces are only those within the cell. By the forces that set off that motion, the phonons' mean energy is 40 meV, and so the Huang–Rhys factor is 7.3. That makes the band 0.25 eV wide at half its height in the cold, and 0.31 eV at 300 K. The two states' parabolas cross 2.1 eV up, which is the classical barrier to capture without light. Any error in HSE06's gap passes into these energies. Stiff modes rule the phonons' mean energy, so the Huang–Rhys factor is a lower bound. This isn't the light of a transition within V's own d or f shells, which wasn't calculated. In our tests in GaN, this method's emission peaks were 0.15 to 0.9 eV too low.", "Where V has a partly filled d or f shell, its levels are less sure, since r²SCAN misplaces such a shell. At a charge of +3 a state with two unpaired electrons lay lowest in PBEsol, but had some of its charge in a band. So the one that was kept, with no unpaired electrons, may be an excited state, and that charge more stable than it seems.", "With the Fermi level at the valence-band top, the formation energy is 1.67 eV at a charge of +3 and 12.25 eV at −3. By these runs those charges are never stable, and in a larger cell the defect may not keep them.", "No growth is in equilibrium with so unstable a crystal. Its own atoms' chemical potentials are on average 0.07 eV higher than those that are used, and one element's may be many times that, which would shift the formation energies, but not the levels.", "The level (0/−1) lies so near the conduction-band bottom that the charge −1 may not be stable. Only the nearest neighbours are listed, so longer bonds may be left out. HSE06 often makes so wide a gap too narrow, by a few tenths of an eV or, in the widest, by over 2 eV, so levels may lie further from one edge or both than is given, and one just inside the true gap may be missed. The edges' error also passes into the formation energies of charged states, and of those with a shallow or localised carrier."]}, "run_times": {"this_property": ["Our DFT code, HSE06 single point with band energies (8 atoms, 75 k-points, bands at 1 k-point): 39 s on 16 vCPUs (Intel Xeon).", "Our DFT code, r²SCAN single point with band energies (8 atoms, 147 k-points, bands at 4 k-points): 8 s on 4 vCPUs (Intel Xeon).", "Our DFT code, r²SCAN DFPT Γ-point phonons, permittivity and Born charges with their ground state (8 atoms, 5×5×5 k-mesh, further k-points of its own for the field's response): 18 s on 16 vCPUs (AMD EPYC).", "pydefect, finite-size charge corrections, 44 runs: 2 to 4 s each on 4 vCPUs (Intel Xeon), summing to 1.9 min.", "Its runs, timed or not, include those on the perfect crystal, and any on an element, but not those behind its hull of competing phases."]}}